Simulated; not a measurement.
{"formula": "Zr6GaBi2", "space_group": "P-62m", "property": "optical response and colour of a metal", "method": {"name": "r²SCAN", "program": "dft", "known_error": "In our tests on 21 metals, its reflectance near 633 nm missed the measured one by 4 percentage points in the median, but by 19 to 28 in copper, TiN and AuAl₂, and in an earlier test by 38 in VN."}, "notes": ["The spectrum is that of independent particles, without local fields or spin–orbit coupling. The free electrons' damping isn't calculated, but taken as 0.1 eV. The transitions between bands are smeared by 0.1 eV, and their lifetimes, which would smooth peaks and dips, are left out.", "A reflectance is a flat surface's at normal incidence, and the colour is that of its mirror reflection in daylight. They and ε are means over polarisations. The film is free-standing and has that mean ε, and the sunlight is AM1.5G. The sphere is far smaller than the wavelength, and a value for a range is a mean over photon energy. The dip is the lowest clear local minimum from 390 to 750 nm, and its place is only rough.", "The lowest plasmon is taken as the first energy at which ε₁ rises through zero with an ε₂ under 2, or under 5 if that zero is sharp. The strongest peak of energy loss can lie far higher. Over 8 eV ε₁ often grazes zero, so the plasmon can be many eV wide, and another zero could have counted. Its energy hasn't been tested against measurement."], "structure": {"cell": {"a": 7.709, "c": 3.996}, "sites": [["Zr", "3f", 0.3941, 0, 0], ["Zr", "3g", 0.7613, 0, 0.5], ["Ga", "1a", 0, 0, 0], ["Bi", "2d", "1/3", "2/3", 0.5]], "relaxed_in": "r²SCAN", "starting_structure": "a calculated one from the Open Quantum Materials Database"}, "values": {"unscreened_plasma_energy_of_free_electrons_eV": 1.85, "least_unscreened_plasma_energy_over_polarisations_eV": 1.31, "polarisation_of_plasmon_and_onset": "along c", "lowest_plasmon_eV": 16.34, "interband_onset_eV": null, "reflectance_percent": {"450 nm": 45, "550 nm": 46, "633 nm": 57, "650 nm": 57}, "permittivity_at_633_nm": {"ε1": -1.7, "ε2": 23}, "dip_in_reflectance": {"wavelength_nm": 500, "reflectance_percent": 39}, "interband_ε2": {"0.5 eV": 31, "0.75 eV": 35, "1 eV": 38, "1.25 eV": 32, "1.5 eV": 29, "2 eV": 21, "3 eV": 15, "5 eV": 7.9}, "plasmonic_quality_−ε1/ε2_at_633_nm": 0.07, "colour_CIELAB": {"L*": 75, "a*": 9, "b*": 5, "C*": 11}, "sunlight_absorbed_by_an_opaque_piece_percent": 47, "daylight_through_a_10_nm_film_percent": 31, "width_of_hyperbolic_range_eV": 0.0, "absorption_of_a_small_sphere_in_water_um2_per_um3": {"400 to 700 nm": 14, "700 to 1350 nm": 4.1}, "mean_interband_ε2_from_800_to_2500_nm": 34}, "ground_state": {"method": "r²SCAN", "program": "dft", "energy_above_hull_meV_per_atom": 0, "magnetic_order": "none"}, "notes_on_the_results": {"notes": ["The free electrons' plasma energy is 1.85 eV (1.3 across c and 2.6 along c). The plasmon is given for light polarised along c, where the crystal conducts best. That polarisation's ε₁ first rises through zero at 0.39 eV, but with an ε₂ of 44 that is too damped to count as a plasmon. The lowest zero that is sharp, or has little loss, is the plasmon at 16.34 eV.", "Up to 8 eV, the mean ε₂ of the transitions between bands has local peaks of 39 at 0.9 eV, 16 at 3.7 eV and 9.9 at 6.6 eV. For light polarised along c, the ε₂ of the transitions between bands is already over 1 at 0.3 eV, the lowest energy that is looked at, so no onset is given. A clear window, in which it stays under 1 just above the plasmon, is looked for only where the plasmon lies under 5 eV.", "At 633 nm, depending on the polarisation, it reflects 58% across c and 56% along c, a contrast of 2 points.", "Between 0.5 and 5 eV, a small sphere of it in water absorbs with its most prominent peak at 2.37 eV, where its cross-section for each volume is 17 μm² per μm³ and ε is 1.6 + 11i for the polarisation that absorbs most. By 5 eV that cross-section has risen further, to 57. The sphere's plasmon needs ε₁ near −3.5 and a small ε₂.", "From 5.39 eV to 5.79 eV, ε₁ is negative for one polarisation and positive for another, and that is the widest of several such stretches. But to count as hyperbolic it has to be larger in size than ε₂ in both, and no such range is 0.05 eV wide. Within that stretch it comes nearest at 5.68 eV, where ε is 1.2 + 9.7i across c and −1.5 + 8.0i along c."]}, "run_times": {"this_property": ["r²SCAN single point with independent-particle optics (9 atoms, 396 k-points, 147 bands, k·p interpolation between the k-points): 1.7 min on 4 vCPUs (Intel Xeon)."]}}